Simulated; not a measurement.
{"material": "amorphous La₂Si₂O₇", "defect": "Re in place of Si", "method": "These results are calculated by density functional theory, in the hybrid HSE06 unless a key names another functional. The film is modelled by 6 periodic cells, with no surface, which were chosen from 8 for a low energy, a wide gap and few dangling bonds. First the learned potential PET-MAD-S 1.6 quenched them from the melt at about 70 K/ps, with springs to keep hot anions from pairing. r²SCAN then aged each by keeping whichever of over 100 local disturbances lowered it, and r²SCAN+rVV10 relaxed it to zero stress. Plain r²SCAN then relaxed its atoms once more. Each site is a random Si atom of a cell. The film only relaxes about the defect, and isn't melted or annealed with it, so an impurity that was there during growth may be bonded otherwise. Our plane-wave PAW DFT code relaxed each charge at fixed volume and spin, first in r²SCAN (500 eV) from distorted starts and from the neighbouring charges' structures, and then in HSE06 (450 eV) from the best of those, at Γ. Spin–orbit coupling and zero-point motion are left out. Charged cells have Kumagai and Oba's correction, and vertical levels that of Gake et al., both in our own code, with the film's dielectric constants from perturbation theory in r²SCAN, at Γ in one to three of its cells.", "known_error": "In our tests, mostly on vacancies, H and main-group guests in oxides and nitrides, a site's thermodynamic level in HSE06 moved by 0.05 eV in VASP at the same structures (root mean square), by 0.2 in a cell four times as large, and by 0.2 with 60% more starts, which moved a mean of six sites by 0.1. Most hardly moved, and a few by 1 eV or more. Those starts moved HSE06's vertical levels by 0.4 eV, and formation energies in both HSE06 and r²SCAN by 0.2, apart from two sites in Si₃N₄. Where we compared them, HSE06's gaps of such cells lay from about 1.5 eV under measured ones (SiO₂ and AlN) to about 1 over (Nb₂O₅), so whether a level near an edge is in a real film's gap isn't settled.", "check_against_measurements": "In HSE06, eleven vertical levels in amorphous oxides were 0.9 eV from measured absorption, photoemission and detrapping energies (root mean square), which misses our bar of 0.6, though an absorption also has the attraction that these leave out. The error in a change was 1.2 eV, against 2.1 for predicting none. HSE06's thermodynamic levels in two silicate glasses failed against redox potentials in melts: under 80% of pairs were in order, and changes were worse than predicting none. A melt compensates each charge and these cells don't, and the errors follow the defect's charge, by about 1 eV for each unit.", "definitions": "A level is the Fermi level at which two relaxed charges are equal in energy, whatever barrier lies between them. A vertical level keeps the atoms of its first charge, and has no attraction between electron and hole. Each method's edges are its own highest filled and lowest empty levels of the same cell with nothing added. They can be tail states, and they and the film's own traps can lie on the miscoordinated atoms that a fast quench leaves. U is the level at which a charge gains an electron less that at which it loses one. It is given only at sites where every carrier is on or beside the defect, and the spin on the Re changes in both steps with no bond between anions made or broken, so its mean needn't be the difference of the mean levels. A carrier counts as spread if under about half of it lies in a sphere of 15 atoms' volume. So small a cell can't hold a shallow, hydrogen-like state. A state with no unpaired electron is spin-restricted. Each method has its own state of each charge, which is the lowest that it found, except that one with a spread carrier has to be 0.7 eV lower to count, and one with a carrier trapped elsewhere 0.5 eV. Charges that weren't tried can be lower, as the film itself can trap further carriers. A bond is any contact within 0.45 Å of the covalent radii's sum that no third atom bridges at over 80°. Formation energies have the Fermi level at the method's own valence edge, and exchange atoms with hcp Re and Si. They leave out what the glass itself gained, where undoing the defect shows a gain. If the Re held all the change, its formal valence would be the charge plus 4. An atom's spin or share is that in its Voronoi cell.", "charges_tried": ["+3", "+2", "+1", "0", "−1"], "site": "2 of 6", "place_angstrom": [-0.56, 5.61, 12.13], "bonds_of_the_Si_that_was_there_in_r2scan": "O at 1.60, O at 1.60, O at 1.63, O at 1.66 Å", "the_host_cells_atoms_by_number_of_bonds_in_r2scan": {"La": {"6": 3, "7": 6, "8": 11}, "O": {"2": 3, "3": 46, "4": 21}, "Si": {"4": 20}}, "structure_before_relaxing_made_from_the_r2scan_host": {"lattice_angstrom": [[11.827, -0.189, -0.436], [-0.199, 11.083, 0.387], [-0.418, 0.364, 11.994]], "positions_angstrom": {"La1": [1.03, 6.84, 3.81], "La2": [10.43, 5.67, 6.01], "La3": [8.43, 5.66, 9.57], "La4": [3.99, 1.27, 1.88], "La5": [2.91, 9.39, 6.31], "La6": [5.82, 4.3, 0.14], "La7": [7.05, 10.59, 5.03], "La8": [8.84, 6.11, 2.24], "La9": [1.8, 6.75, 9.69], "La10": [2.69, 10.22, 9.88], "La11": [7.77, 9.98, 1.3], "La12": [11.55, 1.12, 1.29], "La13": [2.99, 3.25, 8.86], "La14": [9.23, 2.0, 6.92], "La15": [5.1, 6.84, 8.0], "La16": [2.03, 3.06, 4.61], "La17": [10.99, 10.38, 5.57], "La18": [5.8, 3.87, 4.61], "La19": [10.89, 8.59, 11.68], "La20": [8.29, 9.49, 8.28], "O21": [2.77, 7.09, 5.68], "O22": [8.95, 10.99, 6.29], "O23": [1.11, 5.15, 5.8], "O24": [4.07, 0.0, 7.26], "O25": [2.17, 2.31, 6.85], "O26": [2.13, 4.99, 2.81], "O27": [11.23, 2.18, 9.66], "O28": [1.05, 8.43, 1.99], "O29": [6.11, 4.75, 8.75], "O30": [0.45, 8.97, 9.79], "O31": [10.27, 4.05, 8.0], "O32": [6.45, 2.63, 1.75], "O33": [5.21, 0.39, 9.42], "O34": [1.73, 1.18, 9.04], "O35": [5.89, 10.26, 2.7], "O36": [4.79, 6.58, 1.01], "O37": [1.58, 9.41, 4.34], "O38": [9.56, 0.3, 8.83], "O39": [3.09, 4.09, 12.76], "O40": [-0.1, 6.92, 8.24], "O41": [9.83, 8.36, 1.66], "O42": [7.16, 8.4, 6.33], "O43": [2.78, 8.4, 11.36], "O44": [4.95, 7.71, 3.37], "O45": [5.21, 2.36, 7.78], "O46": [7.23, 3.42, 6.64], "O47": [10.95, 10.37, 3.06], "O48": [11.35, 2.41, 3.29], "O49": [6.78, 0.2, 7.2], "O50": [1.0, 4.36, 9.55], "O51": [6.89, 7.72, 9.32], "O52": [4.47, 0.16, -0.29], "O53": [9.88, 7.75, 9.54], "O54": [4.22, 6.35, 10.51], "O55": [8.41, 6.4, 4.69], "O56": [9.17, 1.73, 11.07], "O57": [7.08, 7.73, 1.85], "O58": [10.85, 7.92, 4.13], "O59": [8.65, 9.45, 3.68], "O60": [6.31, 5.38, 2.65], "O61": [6.08, 6.04, 5.99], "O62": [8.91, 3.49, 2.67], "O63": [4.16, 2.32, 3.9], "O64": [11.52, 1.29, 6.61], "O65": [6.67, 1.3, 11.32], "O66": [3.29, 8.36, 8.47], "O67": [7.57, 3.89, 11.29], "O68": [4.69, 9.82, 4.89], "O69": [1.9, 2.44, 2.27], "O70": [10.53, 5.81, 0.51], "O71": [3.0, 5.49, 7.84], "O72": [7.98, 9.22, 11.2], "O73": [10.54, 4.64, 10.42], "O74": [7.57, 2.56, 9.08], "O75": [4.69, 2.82, 10.55], "O76": [8.45, 6.34, 7.27], "O77": [5.42, 8.64, 11.3], "O78": [10.81, 5.09, 3.42], "O79": [3.41, 9.66, 2.52], "O80": [0.43, 6.75, 11.61], "O81": [10.78, 11.03, 11.55], "O82": [7.37, 1.86, 4.06], "O83": [1.22, 10.73, 7.26], "O84": [10.42, 8.93, 7.3], "O85": [7.2, 6.57, 11.58], "O86": [9.87, 3.5, 5.2], "O87": [1.48, 11.13, 2.13], "O88": [0.69, 4.02, 0.8], "O89": [3.65, 4.54, 5.53], "O90": [8.69, 1.0, 1.83], "Si91": [10.1, 8.98, 3.14], "Si92": [1.76, 9.68, 2.75], "Si93": [4.15, 7.63, 11.54], "Si94": [7.51, 6.82, 5.98], "Si95": [6.5, 3.36, 8.05], "Si96": [2.63, 5.58, 6.24], "Si97": [6.91, 8.04, 10.94], "Si98": [1.21, 1.16, 7.49], "Si99": [10.27, 0.93, 10.11], "Si100": [11.28, 3.74, 9.22], "Si101": [10.29, 3.56, 3.65], "Si102": [7.83, 2.18, 2.52], "Si103": [4.75, 9.32, 3.36], "Si104": [7.74, 2.42, 10.74], "Si105": [2.14, 3.92, 1.61], "Si106": [5.8, 6.87, 2.28], "Si107": [11.1, 8.06, 8.48], "Si108": [5.38, 0.68, 7.8], "Si109": [5.1, 1.28, 10.8], "Re110": [-0.56, 5.61, 12.13]}}, "gap_in_hse06_ev": 5.89, "gap_in_r2scan_ev": 4.62, "levels": [{"charges": "+3/+2", "above_valence_edge_in_hse06_ev": 1.44, "below_conduction_edge_in_hse06_ev": 4.45, "above_valence_edge_in_r2scan_ev": 0.81}, {"charges": "+2/+1", "above_valence_edge_in_hse06_ev": 2.6, "below_conduction_edge_in_hse06_ev": 3.3, "above_valence_edge_in_r2scan_ev": 1.88}, {"charges": "+1/0", "above_valence_edge_in_hse06_ev": 2.62, "below_conduction_edge_in_hse06_ev": 3.27, "above_valence_edge_in_r2scan_ev": 1.91}, {"charges": "0/−1", "above_valence_edge_in_hse06_ev": 3.39, "below_conduction_edge_in_hse06_ev": 2.51, "above_valence_edge_in_r2scan_ev": 2.57}], "vertical_levels": [{"from_charge": "+3", "to_charge": "+2", "above_valence_edge_in_hse06_ev": 2.8, "below_conduction_edge_in_hse06_ev": 3.09}, {"from_charge": "+2", "to_charge": "+3", "above_valence_edge_in_hse06_ev": 0.07, "below_conduction_edge_in_hse06_ev": 5.82}, {"from_charge": "+2", "to_charge": "+1", "above_valence_edge_in_hse06_ev": 4.03, "below_conduction_edge_in_hse06_ev": 1.86}, {"from_charge": "+1", "to_charge": "+2", "above_valence_edge_in_hse06_ev": -0.23, "below_conduction_edge_in_hse06_ev": 6.12, "notes_on_hse06": ["Here it lies within the valence band."]}, {"from_charge": "+1", "to_charge": "0", "above_valence_edge_in_hse06_ev": 3.94, "below_conduction_edge_in_hse06_ev": 1.95}, {"from_charge": "0", "to_charge": "+1", "above_valence_edge_in_hse06_ev": 1.29, "below_conduction_edge_in_hse06_ev": 4.6}, {"from_charge": "0", "to_charge": "−1", "above_valence_edge_in_hse06_ev": 4.85, "below_conduction_edge_in_hse06_ev": 1.05}, {"from_charge": "−1", "to_charge": "0", "above_valence_edge_in_hse06_ev": 1.98, "below_conduction_edge_in_hse06_ev": 3.91}], "u_by_charge_in_hse06_ev": {"+2": 1.15, "+1": 0.02, "0": 0.77}, "states_in_hse06": [{"charge": "+3", "unpaired_electrons": 0, "lowest_of_the_charges_tried_at_fermi_levels": "below 1.44 eV", "formation_energy_in_r2scan_ev": 0.86, "correction_included_in_hse06_ev": 1.45, "bonds_of_the_added_Re": "O at 1.68, O at 1.73, O at 1.75, O at 1.92, O at 1.98 Å", "unpaired_electrons_tried_in_either_method": [0], "starts": {"HSE06": 1, "r²SCAN": 11}, "largest_force_ev_per_angstrom": 0.018, "relaxed_positions_of_atoms_that_moved_over_0.15_angstrom": {"La1": [0.83, 6.97, 3.82], "La2": [10.43, 5.49, 6.12], "La3": [8.61, 5.81, 9.63], "La4": [4.24, 1.27, 1.92], "La6": [6.07, 4.24, 0.16], "La8": [8.65, 6.45, 2.65], "La9": [1.64, 6.53, 9.46], "La10": [2.86, 10.0, 9.97], "La11": [7.42, 10.09, 1.22], "La12": [11.39, 1.17, 1.36], "La13": [3.31, 3.38, 8.85], "La14": [9.01, 1.98, 6.74], "La16": [2.02, 2.77, 4.54], "La17": [10.99, 10.16, 5.54], "La19": [11.05, 8.97, 11.75], "La20": [8.27, 9.6, 8.45], "O21": [2.64, 7.12, 5.49], "O23": [1.02, 5.19, 5.63], "O24": [4.17, -0.28, 7.37], "O25": [2.38, 2.38, 6.8], "O26": [1.58, 4.9, 2.05], "O27": [11.48, 2.27, 9.81], "O28": [1.16, 9.25, 4.71], "O29": [5.75, 4.57, 8.68], "O31": [10.28, 3.86, 8.0], "O34": [2.16, 1.08, 9.04], "O35": [5.69, 10.33, 2.93], "O36": [4.76, 6.34, 0.88], "O37": [1.3, 11.66, 3.57], "O38": [9.69, 0.47, 8.81], "O39": [3.63, 4.09, 13.26], "O40": [-0.33, 6.97, 8.31], "O41": [9.69, 8.64, 1.39], "O42": [7.4, 8.4, 6.47], "O43": [2.5, 7.96, 11.34], "O44": [4.55, 7.77, 3.03], "O45": [5.21, 2.21, 7.75], "O46": [7.1, 3.45, 6.52], "O47": [10.71, 10.48, 3.15], "O48": [11.48, 2.65, 3.15], "O50": [1.1, 4.2, 8.97], "O52": [5.01, -0.1, -0.04], "O53": [9.82, 7.97, 9.72], "O54": [3.98, 5.94, 10.41], "O55": [8.44, 6.36, 4.89], "O56": [9.28, 1.91, 10.98], "O57": [6.82, 7.84, 1.7], "O58": [10.59, 7.91, 3.79], "O59": [8.39, 9.28, 3.49], "O60": [6.29, 5.57, 2.77], "O64": [11.81, 1.86, 7.28], "O65": [6.82, 1.45, 11.22], "O66": [3.07, 8.23, 8.47], "O67": [7.72, 4.02, 11.08], "O68": [4.82, 9.37, 5.14], "O69": [1.89, 2.35, 1.38], "O70": [10.96, 3.74, 0.54], "O71": [3.03, 5.49, 7.57], "O72": [7.46, 9.41, 11.07], "O73": [11.2, 5.84, 10.59], "O74": [7.59, 2.61, 8.93], "O75": [4.58, 2.69, 10.79], "O76": [8.45, 6.16, 7.4], "O77": [5.06, 8.31, 10.93], "O78": [10.67, 5.22, 3.45], "O79": [3.18, 10.02, 3.17], "O80": [-0.66, 6.97, 13.48], "O81": [10.85, 11.2, 11.59], "O83": [1.1, 11.02, 7.1], "O84": [10.41, 9.07, 7.47], "O86": [9.98, 3.4, 5.17], "O87": [0.93, 9.22, 2.12], "O88": [1.83, 4.51, -0.23], "O89": [3.5, 4.59, 5.11], "Si91": [9.9, 9.11, 2.93], "Si92": [1.52, 10.09, 3.35], "Si93": [3.92, 7.23, 11.4], "Si94": [7.54, 6.81, 6.17], "Si96": [2.57, 5.58, 5.99], "Si97": [6.71, 8.02, 10.85], "Si98": [1.47, 1.28, 7.58], "Si99": [10.4, 1.09, 10.09], "Si100": [11.63, 3.08, 8.41], "Si103": [4.59, 9.31, 3.55], "Si104": [7.86, 2.52, 10.57], "Si105": [2.49, 3.8, 1.13], "Si106": [5.61, 6.91, 2.16], "Si107": [11.04, 8.16, 8.61], "Si109": [5.23, 1.22, 10.87], "Re110": [-0.18, 5.52, 12.62]}}, {"charge": "+2", "unpaired_electrons": 1, "carriers": "on or beside the defect", "lowest_of_the_charges_tried_at_fermi_levels": "above 1.44 eV and below 2.60 eV", "formation_energy_in_r2scan_ev": 1.67, "correction_included_in_hse06_ev": 0.75, "bonds_of_the_added_Re": "O at 1.69, O at 1.82, O at 1.83, O at 1.95, O at 2.02 Å", "atoms_with_most_spin": [{"atom": "Re110", "spin": 0.67}, {"atom": "O73", "spin": 0.14, "from_the_added_atom_angstrom": 1.8, "bonds": "Re at 1.82, La at 2.66, La at 2.75, La at 2.80 Å"}, {"atom": "O80", "spin": 0.11, "from_the_added_atom_angstrom": 1.8, "bonds": "Re at 1.83, La at 2.49, La at 2.51, La at 2.93 Å"}], "unpaired_electrons_tried_in_either_method": [1], "starts": {"HSE06": 1, "r²SCAN": 16}, "largest_force_ev_per_angstrom": 0.045, "relaxed_positions_of_atoms_that_moved_over_0.15_angstrom": {"La1": [0.82, 6.96, 3.78], "La2": [10.46, 5.46, 6.16], "La3": [8.78, 5.79, 9.68], "La5": [2.81, 9.32, 6.42], "La6": [6.08, 4.23, 0.19], "La8": [8.79, 6.36, 2.62], "La9": [1.62, 6.52, 9.64], "La10": [2.84, 10.01, 10.02], "La11": [7.48, 10.07, 1.26], "La13": [3.29, 3.38, 8.85], "La14": [8.99, 1.95, 6.83], "La16": [2.01, 2.89, 4.57], "La17": [10.95, 10.21, 5.47], "La19": [10.95, 8.76, 11.75], "O21": [2.62, 7.12, 5.55], "O23": [1.06, 5.12, 5.66], "O24": [4.13, -0.3, 7.41], "O25": [2.32, 2.42, 6.81], "O26": [1.6, 5.04, 2.18], "O27": [11.42, 2.19, 9.9], "O28": [1.2, 9.32, 4.67], "O29": [5.67, 4.51, 8.67], "O31": [10.25, 3.87, 8.15], "O32": [6.55, 2.66, 1.88], "O34": [2.12, 1.08, 9.02], "O35": [5.72, 10.27, 2.92], "O36": [4.85, 6.37, 0.93], "O37": [1.44, 11.57, 3.15], "O38": [9.7, 0.41, 8.78], "O39": [3.63, 4.15, 13.32], "O40": [-0.31, 6.91, 8.36], "O41": [9.63, 8.63, 1.41], "O42": [7.43, 8.38, 6.43], "O43": [2.59, 8.02, 11.41], "O44": [4.68, 7.7, 3.16], "O45": [5.16, 2.18, 7.72], "O46": [7.09, 3.41, 6.55], "O48": [11.48, 2.55, 3.22], "O50": [1.07, 4.17, 9.11], "O51": [6.98, 7.59, 9.28], "O52": [4.79, -0.07, -0.08], "O53": [9.81, 8.04, 9.61], "O54": [4.03, 5.98, 10.48], "O55": [8.47, 6.32, 4.9], "O57": [6.94, 7.82, 1.81], "O58": [10.58, 7.91, 3.79], "O59": [8.49, 9.46, 3.56], "O60": [6.38, 5.51, 2.78], "O61": [6.09, 6.12, 6.14], "O64": [11.77, 1.89, 7.35], "O65": [6.72, 1.45, 11.3], "O66": [3.09, 8.22, 8.53], "O67": [7.71, 3.98, 11.06], "O68": [4.74, 9.45, 5.15], "O69": [1.83, 2.55, 1.44], "O70": [10.89, 3.68, 0.45], "O71": [3.0, 5.49, 7.64], "O72": [7.56, 9.4, 11.08], "O73": [11.18, 6.16, 10.76], "O75": [4.53, 2.73, 10.8], "O76": [8.5, 6.16, 7.42], "O77": [5.17, 8.32, 11.0], "O78": [10.71, 5.14, 3.58], "O79": [3.2, 9.87, 3.02], "O80": [-0.88, 6.94, 13.65], "O83": [1.04, 11.09, 7.04], "O86": [10.01, 3.32, 5.26], "O87": [0.94, 8.96, 2.11], "O88": [1.85, 4.7, -0.16], "O89": [3.55, 4.61, 5.18], "Si91": [9.93, 9.13, 2.92], "Si92": [1.55, 9.97, 3.21], "Si93": [4.0, 7.28, 11.46], "Si94": [7.57, 6.78, 6.18], "Si95": [6.38, 3.28, 7.96], "Si96": [2.58, 5.59, 6.05], "Si98": [1.42, 1.31, 7.58], "Si100": [11.6, 3.06, 8.54], "Si103": [4.61, 9.27, 3.55], "Si104": [7.8, 2.46, 10.59], "Si105": [2.49, 3.98, 1.2], "Si108": [5.38, 0.54, 7.88], "Re110": [-0.24, 5.49, 12.74]}}, {"charge": "+1", "unpaired_electrons": 0, "carriers": "on or beside the defect", "lowest_of_the_charges_tried_at_fermi_levels": "above 2.60 eV and below 2.62 eV", "formation_energy_in_r2scan_ev": 3.55, "correction_included_in_hse06_ev": 0.29, "bonds_of_the_added_Re": "O at 1.74, O at 1.76, O at 1.83, O at 1.88, La at 3.80 Å", "other_minima": [{"uncorrected_energy_over_this_in_hse06_ev": 0.24, "unpaired_electrons": 0}, {"uncorrected_energy_over_this_in_hse06_ev": 0.44, "unpaired_electrons": 2}], "unpaired_electrons_tried_in_either_method": [0, 2], "starts": {"HSE06": 3, "r²SCAN": 25}, "largest_force_ev_per_angstrom": 0.047, "relaxed_positions_of_atoms_that_moved_over_0.15_angstrom": {"La1": [0.94, 6.58, 3.6], "La2": [10.55, 5.5, 6.17], "La3": [8.39, 5.78, 9.68], "La4": [4.31, 1.29, 1.93], "La7": [7.2, 10.45, 4.99], "La8": [8.67, 6.34, 2.58], "La9": [1.77, 6.72, 9.53], "La11": [7.35, 10.09, 1.14], "La12": [11.31, 0.85, 1.39], "La15": [5.06, 6.81, 7.79], "La16": [2.04, 2.7, 4.57], "La17": [11.15, 10.34, 5.82], "La19": [11.02, 9.04, 11.88], "La20": [8.25, 9.57, 8.42], "O21": [3.27, 7.07, 5.87], "O23": [1.15, 5.46, 5.75], "O24": [4.2, -0.09, 7.22], "O26": [2.07, 4.61, 2.85], "O27": [11.41, 2.25, 9.55], "O28": [0.82, 10.14, 2.16], "O30": [0.39, 8.87, 10.02], "O34": [1.94, 1.21, 9.18], "O35": [5.7, 10.34, 2.9], "O36": [4.67, 6.4, 0.96], "O37": [1.21, 8.77, 4.52], "O39": [3.37, 3.91, 12.98], "O40": [-0.34, 6.85, 8.53], "O41": [9.77, 9.79, 1.21], "O42": [7.42, 8.43, 6.4], "O43": [2.53, 8.17, 11.36], "O44": [4.6, 7.82, 3.11], "O47": [10.68, 10.37, 3.55], "O48": [11.35, 2.52, 3.04], "O50": [1.07, 4.43, 9.39], "O51": [6.75, 7.76, 9.19], "O52": [5.06, 0.01, -0.04], "O53": [9.76, 7.9, 9.82], "O54": [3.99, 6.12, 10.5], "O55": [8.72, 6.5, 4.89], "O56": [9.38, 1.92, 11.04], "O57": [6.84, 7.77, 1.69], "O58": [10.65, 7.77, 2.51], "O59": [8.44, 9.02, 3.34], "O60": [6.23, 5.55, 2.82], "O61": [6.28, 6.09, 5.94], "O64": [11.63, 1.2, 6.74], "O65": [6.89, 1.37, 11.11], "O68": [4.94, 9.47, 5.16], "O69": [1.89, 2.12, 1.96], "O70": [10.07, 5.67, 0.39], "O72": [7.53, 9.34, 11.08], "O74": [7.74, 2.71, 8.99], "O76": [8.55, 6.27, 7.41], "O77": [5.06, 8.52, 11.11], "O79": [3.17, 10.04, 3.27], "O80": [0.31, 7.06, 13.1], "O81": [11.08, 11.25, 11.41], "O83": [1.34, 10.62, 7.66], "O84": [10.39, 8.92, 7.51], "O85": [6.95, 6.61, 11.44], "O86": [10.03, 3.41, 5.17], "O87": [1.39, 11.35, 4.63], "O88": [1.26, 4.2, 0.39], "Si91": [9.92, 9.21, 2.74], "Si92": [1.51, 10.1, 3.6], "Si93": [3.92, 7.41, 11.5], "Si94": [7.7, 6.85, 6.12], "Si97": [6.61, 8.07, 10.8], "Si98": [1.33, 1.12, 7.66], "Si99": [10.43, 1.08, 10.04], "Si103": [4.62, 9.36, 3.59], "Si104": [7.93, 2.52, 10.63], "Si105": [2.3, 3.65, 1.58], "Si106": [5.6, 6.91, 2.21], "Si107": [10.97, 8.06, 8.73], "Si109": [5.27, 1.26, 10.8], "Re110": [-0.57, 5.73, 12.36]}}, {"charge": "0", "unpaired_electrons": 1, "carriers": "on or beside the defect", "lowest_of_the_charges_tried_at_fermi_levels": "above 2.62 eV and below 3.39 eV", "formation_energy_in_r2scan_ev": 5.46, "bonds_of_the_added_Re": "O at 1.74, O at 1.86, O at 1.87, O at 1.98 Å", "atoms_with_most_spin": [{"atom": "Re110", "spin": 0.74}, {"atom": "O80", "spin": 0.14, "from_the_added_atom_angstrom": 1.9, "bonds": "Re at 1.86, La at 2.32, La at 2.45 Å"}], "unpaired_electrons_tried_in_either_method": [1, 3], "starts": {"HSE06": 1, "r²SCAN": 21}, "largest_force_ev_per_angstrom": 0.022, "relaxed_positions_of_atoms_that_moved_over_0.15_angstrom": {"La1": [0.94, 6.59, 3.59], "La2": [10.54, 5.49, 6.16], "La3": [8.49, 5.77, 9.7], "La4": [4.29, 1.33, 1.9], "La7": [7.18, 10.48, 5.0], "La8": [8.7, 6.31, 2.57], "La11": [7.37, 10.08, 1.13], "La12": [11.33, 0.86, 1.35], "La15": [5.03, 6.75, 7.85], "La16": [2.03, 2.74, 4.54], "La17": [11.15, 10.35, 5.78], "La19": [11.06, 8.98, 11.9], "O21": [3.22, 7.03, 5.86], "O23": [1.15, 5.36, 5.76], "O24": [4.19, -0.13, 7.24], "O26": [2.13, 4.63, 2.88], "O27": [11.36, 2.2, 9.47], "O28": [0.81, 10.15, 2.15], "O30": [0.41, 8.88, 9.99], "O34": [1.92, 1.18, 9.15], "O35": [5.7, 10.37, 2.88], "O36": [4.7, 6.4, 0.96], "O37": [1.22, 8.83, 4.53], "O39": [3.42, 3.95, 12.99], "O40": [-0.31, 6.86, 8.48], "O41": [9.78, 9.74, 1.21], "O42": [7.42, 8.43, 6.36], "O43": [2.55, 8.18, 11.38], "O44": [4.62, 7.84, 3.09], "O47": [10.67, 10.42, 3.52], "O48": [11.35, 2.51, 3.05], "O50": [1.04, 4.38, 9.41], "O51": [6.73, 7.76, 9.17], "O52": [5.02, 0.0, -0.05], "O53": [9.77, 7.92, 9.75], "O54": [4.01, 6.14, 10.5], "O55": [8.68, 6.46, 4.88], "O56": [9.36, 1.85, 11.03], "O57": [6.88, 7.76, 1.69], "O58": [10.61, 7.78, 2.68], "O59": [8.4, 9.12, 3.36], "O60": [6.24, 5.56, 2.85], "O61": [6.26, 6.08, 5.99], "O64": [11.63, 1.19, 6.72], "O65": [6.86, 1.37, 11.13], "O66": [3.14, 8.29, 8.46], "O68": [4.92, 9.49, 5.14], "O69": [1.87, 2.21, 1.87], "O70": [10.11, 5.9, 0.32], "O72": [7.54, 9.33, 11.07], "O74": [7.72, 2.66, 9.0], "O76": [8.55, 6.28, 7.41], "O77": [5.07, 8.52, 11.11], "O79": [3.17, 10.06, 3.22], "O80": [0.38, 7.22, 13.28], "O81": [11.1, 11.22, 11.4], "O83": [1.34, 10.6, 7.62], "O84": [10.42, 8.93, 7.45], "O85": [6.96, 6.6, 11.41], "O86": [10.01, 3.38, 5.18], "O87": [1.39, 11.41, 4.56], "O88": [1.39, 4.42, 0.35], "Si91": [9.89, 9.24, 2.77], "Si92": [1.52, 10.12, 3.58], "Si93": [3.94, 7.42, 11.5], "Si94": [7.69, 6.84, 6.12], "Si97": [6.62, 8.06, 10.79], "Si98": [1.33, 1.1, 7.63], "Si99": [10.42, 1.03, 10.03], "Si103": [4.62, 9.39, 3.57], "Si104": [7.93, 2.49, 10.64], "Si105": [2.33, 3.74, 1.54], "Si106": [5.63, 6.92, 2.22], "Si107": [11.0, 8.08, 8.68], "Si109": [5.25, 1.24, 10.8], "Re110": [-0.54, 5.89, 12.36]}}, {"charge": "−1", "unpaired_electrons": 2, "carriers": "on or beside the defect", "lowest_of_the_charges_tried_at_fermi_levels": "above 3.39 eV", "formation_energy_in_r2scan_ev": 8.03, "correction_included_in_hse06_ev": -0.04, "bonds_of_the_added_Re": "O at 1.86, O at 1.86, O at 1.96, O at 2.02 Å", "atoms_with_most_spin": [{"atom": "Re110", "spin": 1.5}, {"atom": "O70", "spin": 0.13, "from_the_added_atom_angstrom": 1.9, "bonds": "Re at 1.86, La at 2.62, La at 2.67, La at 2.74 Å"}, {"atom": "O80", "spin": 0.12, "from_the_added_atom_angstrom": 1.9, "bonds": "Re at 1.86, La at 2.29, La at 2.41 Å"}], "unpaired_electrons_tried_in_either_method": [0, 2, 4], "starts": {"HSE06": 1, "r²SCAN": 25}, "largest_force_ev_per_angstrom": 0.013, "relaxed_positions_of_atoms_that_moved_over_0.15_angstrom": {"La1": [0.96, 6.62, 3.61], "La2": [10.51, 5.5, 6.18], "La3": [8.67, 5.83, 9.82], "La4": [4.28, 1.38, 1.88], "La6": [5.91, 4.28, -0.03], "La8": [8.78, 6.23, 2.47], "La9": [1.7, 6.59, 9.78], "La10": [2.67, 10.06, 9.82], "La11": [7.37, 10.1, 1.14], "La12": [11.37, 0.87, 1.32], "La13": [3.12, 3.25, 8.73], "La15": [5.01, 6.73, 7.92], "La16": [2.02, 2.8, 4.48], "La17": [11.14, 10.4, 5.72], "La19": [10.9, 8.91, 11.86], "O21": [3.12, 7.01, 5.79], "O24": [4.17, -0.2, 7.27], "O26": [2.15, 4.7, 2.83], "O27": [11.29, 2.16, 9.42], "O28": [0.79, 10.18, 2.11], "O29": [5.85, 4.6, 8.68], "O30": [0.46, 8.89, 9.94], "O34": [1.93, 1.19, 9.11], "O35": [5.69, 10.42, 2.88], "O36": [4.78, 6.42, 0.96], "O37": [1.22, 8.9, 4.53], "O39": [3.52, 3.99, 13.05], "O40": [-0.27, 6.83, 8.5], "O41": [9.74, 9.72, 1.23], "O42": [7.43, 8.43, 6.3], "O43": [2.59, 8.2, 11.42], "O44": [4.68, 7.87, 3.07], "O45": [5.27, 2.22, 7.76], "O47": [10.66, 10.47, 3.5], "O48": [11.37, 2.5, 3.08], "O50": [1.03, 4.31, 9.35], "O51": [6.71, 7.81, 9.16], "O52": [4.97, 0.01, -0.06], "O53": [9.81, 8.0, 9.66], "O54": [4.06, 6.2, 10.49], "O55": [8.65, 6.4, 4.87], "O56": [9.31, 1.81, 11.0], "O57": [6.96, 7.76, 1.7], "O58": [10.53, 7.8, 2.8], "O59": [8.35, 9.26, 3.4], "O60": [6.29, 5.58, 2.87], "O61": [6.24, 6.09, 6.03], "O64": [11.62, 1.22, 6.72], "O65": [6.81, 1.4, 11.16], "O66": [3.12, 8.26, 8.48], "O67": [7.69, 3.95, 11.18], "O68": [4.87, 9.53, 5.12], "O69": [1.86, 2.33, 1.74], "O70": [10.1, 6.1, 0.15], "O72": [7.62, 9.31, 11.09], "O73": [10.69, 4.53, 10.51], "O75": [4.59, 2.71, 10.6], "O76": [8.55, 6.33, 7.43], "O77": [5.13, 8.58, 11.15], "O79": [3.16, 10.05, 3.15], "O80": [0.35, 7.34, 13.34], "O81": [11.05, 11.18, 11.38], "O83": [1.32, 10.61, 7.56], "O85": [6.95, 6.59, 11.37], "O86": [10.01, 3.38, 5.19], "O87": [1.4, 11.49, 4.44], "O88": [1.69, 4.64, 0.17], "O89": [3.64, 4.39, 5.63], "Si91": [9.85, 9.27, 2.8], "Si92": [1.53, 10.16, 3.53], "Si93": [3.99, 7.47, 11.52], "Si94": [7.68, 6.83, 6.11], "Si97": [6.65, 8.08, 10.78], "Si98": [1.33, 1.11, 7.59], "Si99": [10.38, 0.99, 10.01], "Si103": [4.62, 9.42, 3.54], "Si104": [7.9, 2.49, 10.62], "Si105": [2.38, 3.86, 1.44], "Re110": [-0.43, 5.96, 12.38]}}]}